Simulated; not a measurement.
{"formula": "Nb2RhGa3", "space_group": "P6_3/mmc", "property": "relaxed structure and formation energy", "method": {"name": "r²SCAN", "program": "dft", "known_error": "On alloys and other crystals with few anions or none in our tests, it missed measured formation enthalpies by 0.05 eV per atom and volumes by 1.5% on average. Its competing phases and elements may have used any of our builds. Put on one zero, their energies agreed within 0.13 meV per atom in nine of ten, but about one magnetic run in fifty ended in another state."}, "notes": ["A learned potential took the relaxation's first steps, and DFT finished it. No distortion of lower symmetry was looked for, except any that an order of spins or orbitals brings, so the crystal may be unstable against one.", "The hull is built from a list of measured and predicted phases of these elements, in the same method. Most of those were relaxed by a learned potential and then loosely by DFT, which in a few left the potential's cell as it was.", "In our tests the cohesive energies of 22 transition metals missed by 0.4 eV per atom on average, and a compound carries its elements' errors in proportion.", "The states at the Fermi level are averaged over about 0.1 eV.", "The formation energy is relative to bcc Nb, fcc Rh and α-Ga.", "Our list of phases has no other structure of this formula, so none was compared."], "structure": {"cell": {"a": 5.159, "c": 7.931}, "sites": [["Nb", "4f", "1/3", "2/3", 0.0722], ["Rh", "2a", 0, 0, 0], ["Ga", "6h", 0.8286, 0.6572, 0.25]], "relaxed_in": "r²SCAN", "before_relaxation": {"source": "a calculated one from the Alexandria database", "space_group": "P6_3/mmc", "cell": {"a": 5.214, "c": 7.96}, "sites": [["Nb", "4f", "1/3", "2/3", 0.0725], ["Rh", "2a", 0, 0, 0], ["Ga", "6h", 0.8284, 0.6568, 0.25]]}}, "values": {"formation_energy_eV_per_atom": -0.534, "energy_above_hull_meV_per_atom": 0, "cohesive_energy_eV_per_atom": 5.0, "band_gap_eV": 0.0, "states_at_fermi_level_per_eV_per_atom": 0.47, "unenhanced_sommerfeld_coefficient_mJ_per_K2_per_mol_of_atoms": 1.11, "density_g_per_cm3": 9.05, "volume_Å3_per_atom": 15.23, "magnetic_order": "none", "dimensions_of_bonding": 3, "is_polar": false, "nearest_neighbours_Å": {"Rh–Ga": 2.51, "Nb–Nb": 2.82}, "neighbours": {"Nb": "4 Nb (1 at 2.82 and 3 at 3.19 Å), 9 Ga at 2.94 Å and 3 Rh at 3.03 Å", "Rh": "6 Ga at 2.51 Å and 6 Nb at 3.03 Å [icosahedron]", "Ga": "2 Rh at 2.51 Å, 4 Ga (2 at 2.51 and 2 at 2.65 Å) and 6 Nb at 2.94 Å [icosahedron]"}, "shortest_distances_of_other_pairs_Å": {"Rh–Rh": 3.97}, "lowest_mixture_of_other_formulas": [{"formula": "Nb3Ga2", "space_group": "P4/mbm", "share_of_atoms": 0.556, "formation_energy_eV_per_atom": -0.449, "structure_is_from": "the Materials Project"}, {"formula": "Rh3Ga5", "space_group": "P-1", "share_of_atoms": 0.444, "formation_energy_eV_per_atom": -0.633, "structure_is_from": "the Materials Project"}], "energy_above_that_mixture_meV_per_atom": -3}, "notes_on_the_results": {"notes": ["The relaxed crystal is itself among the listed phases, one from Alexandria.", "No lower state came from starting with parallel or opposed spins."]}, "run_times": {"relaxation_and_ground_state": ["The learned potential PET-MAD, first guess at the structure, which DFT may not use (12 atoms): 11 s on 4 vCPUs (AMD EPYC).", "r²SCAN single point, 9 runs (12 atoms): from 9 s (75 k-points, spin-polarised) to 20 s (245 k-points, spin-polarised, light settings) on 4 vCPUs (AMD EPYC), summing to 2.0 min.", "r²SCAN single point, 3 runs (24 atoms, spin-polarised, light settings): from 18 s to 19 s (both of those: 120 k-points) on 16 vCPUs (AMD EPYC), summing to 55 s.", "r²SCAN relaxation (12 atoms, 245 k-points, 5 steps): 6 s on 16 vCPUs (AMD EPYC).", "r²SCAN single point with band energies (12 atoms, 320 k-points, bands at 129 k-points): 9 s on 16 vCPUs (AMD EPYC).", "Together these used 27 vCPU-minutes."]}}